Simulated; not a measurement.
{"material": "amorphous Si₉₁N₉ at 2.519 g/cm³", "family": "covalent amorphous films", "design": {"base": "Si", "second": "N", "second_percent": 9, "third": null, "third_percent": 0, "fourth": null, "fourth_percent": 0, "packing": 105}, "nominal_atomic_percent": {"N": 9.0, "Si": 91.0}, "method": "One cell of this glass, which learned potentials quenched from the melt and DFT then relaxed. One cell's values scatter about the glass's. Springs hindered gas molecules from forming while it was hot, and where there is Si they also hinder any O from bonding to C or H. The density is an input. So fast a quench leaves far more dangling bonds than a real film has, and the composition may really crystallise or unmix. VASP then calculated the cells in r²SCAN+rVV10 at one k-point, without spin. A cell counts as relaxed if no force is over 0.15 eV/Å. A learned potential proposes how the ions follow a strain or a field, and directions in which it slides are pinned. That can leave one cell's modulus a fifth too high. The moduli are Voigt's averages, an upper bound. Neighbours are counted within 0.4 Å of the sum of their covalent radii but not across four-membered rings, and their means are over the atoms other than hydrogen. The mean bond length averages each kind of bond's median, and leaves out bonds to hydrogen. The formation energy is from the elements' crystals and molecules, whose runs had their own cutoff and k-meshes, with no correction. The electrons' responses are plain r²SCAN's. The spectrum is of independent electrons on a finer mesh, with the empty bands raised by HSE06's shift. The index is at 633 nm, from ε∞ in a finite field, with that spectrum's dispersion. A defect's absorption can pull a cell's index below √ε∞.", "check_against_measurements": {"summary": "Against measurements on deposited films, at their measured densities, this method's mean error, and its root-mean-square error in a change, were: Young's modulus 15% high and 31% (9 cases, and 4 with no value); index 31% high and 76% (10 cases, and 7 with no value); dielectric constant κ 4% low and 23% (13 cases, and 1 with no value). Over amorphous materials of all sorts, they were 1% high and 2% for 50 bond lengths, and 1% high and 13% for 53 coordination numbers. The index did no better than predicting no change. No formation energy or thermal conductivity was compared.", "properties": {"Young's modulus": {"bar": "missed, with an error in a change of 31%, against a bar of 22% and 143% for predicting no change", "least_change_taken_as_resolved": "37%"}, "dielectric constant κ": {"bar": "missed, with an error in a change of 23%, against a bar of 15% and 40% for predicting no change", "least_change_taken_as_resolved": "27%"}, "mean bond length": {"bar": "missed, with an error in a change of 2.7% among films, against a bar of 2% and 22% for predicting no change", "least_change_taken_as_resolved": "4%"}, "mean coordination number": {"bar": "missed, with an error in a change of 13% (15% among films), against a bar of 10% and 69% for predicting no change", "least_change_taken_as_resolved": "17%"}}, "failed": {"refractive index": "an error in a change of 76%, against a bar of 3.5% and 18% for predicting no change"}}, "atoms_in_the_cell": {"N": 10, "Si": 93}, "density_g_per_cm3": 2.519, "youngs_modulus_gpa": 127.501, "mean_coordination": 3.942, "mean_bond_length_angstrom": 2.259, "formation_energy_ev_per_atom": 0.096, "pressure_gpa": 2.947, "bulk_modulus_gpa": 96.713, "shear_modulus_gpa": 49.794, "failures": [], "structure_from_the_learned_potential": {"cubic_cell_side_angstrom": 12.196, "positions_angstrom": {"N": [[2.366, 11.814, 8.416], [8.399, 3.157, 8.154], [8.935, 1.693, 10.53], [2.42, 6.95, 4.977], [7.487, 0.856, 8.11], [6.642, 10.396, 8.512], [4.844, 0.125, 9.598], [3.927, 9.641, 9.004], [10.371, 1.255, 8.183], [7.224, 2.096, 5.698]], "Si": [[8.489, 8.648, 2.277], [1.192, 3.334, 0.603], [5.404, 4.149, 4.474], [11.147, 8.203, 8.92], [11.284, 11.5, 10.76], [9.587, 9.407, 0.266], [7.053, 5.155, 1.325], [9.743, 7.532, 7.131], [5.579, 6.912, 1.594], [2.26, 10.184, 8.928], [7.664, 10.831, 2.877], [2.618, 6.676, 3.257], [4.816, 0.085, 6.241], [6.077, 1.473, 0.646], [10.786, 2.346, 2.167], [6.387, 7.744, 11.732], [0.857, 8.833, 7.592], [2.813, 11.778, 12.18], [5.012, 5.368, 6.404], [2.201, 6.973, 8.201], [11.662, 7.248, 4.139], [8.859, 4.581, 9.035], [5.262, 10.617, 9.574], [7.043, 2.408, 7.379], [0.258, 3.821, 2.73], [2.731, 5.824, 6.269], [4.174, 10.264, 1.144], [5.102, 3.615, 7.932], [11.483, 4.033, 6.661], [5.359, 11.073, 2.94], [1.035, 5.874, 9.872], [6.832, 11.66, 7.327], [3.809, 0.552, 8.272], [1.186, 12.033, 3.966], [2.052, 3.296, 4.044], [7.994, 10.773, 11.504], [4.742, 6.613, 10.568], [11.922, 0.223, 2.141], [12.026, 3.036, 10.444], [5.106, 1.158, 2.801], [2.786, 2.74, 7.955], [3.454, 6.493, 0.299], [9.795, 9.528, 5.757], [7.41, 4.051, 3.325], [2.676, 8.791, 2.167], [3.882, 3.083, 11.096], [10.373, 9.03, 3.572], [1.044, 6.739, 12.194], [1.226, 10.463, 11.086], [8.001, 10.942, 5.352], [3.674, 4.617, 3.054], [10.911, 5.928, 0.487], [5.64, 1.903, 4.955], [2.797, 1.325, 3.179], [0.395, 6.093, 2.344], [6.836, 7.545, 3.596], [1.261, 0.816, 7.868], [10.418, 5.91, 5.58], [4.234, 7.935, 8.713], [5.465, 4.424, 10.096], [2.226, 9.971, 4.165], [8.083, 9.894, 9.392], [1.594, 3.812, 6.218], [10.327, 10.385, 8.93], [8.789, 3.37, 11.091], [8.711, 2.128, 3.096], [7.896, 6.59, 8.236], [5.815, 9.968, 11.723], [8.842, 1.609, 8.833], [11.258, 10.188, 1.702], [10.307, 7.597, 11.079], [9.046, 6.307, 1.836], [4.41, 10.363, 4.952], [10.716, 3.61, 0.147], [4.482, 0.824, 11.166], [6.239, 8.941, 5.391], [10.577, 1.795, 6.513], [1.631, 1.129, 1.152], [3.325, 4.231, 0.804], [11.688, 1.05, 9.313], [0.117, 0.333, 5.946], [8.577, 5.86, 4.091], [8.102, 0.553, 1.481], [11.294, 4.731, 8.933], [9.337, 0.428, 11.673], [1.996, 3.718, 9.951], [8.656, 1.201, 5.211], [11.48, 10.578, 6.913], [0.852, 8.98, 0.684], [1.237, 8.218, 5.301], [5.933, 7.369, 7.148], [6.693, 3.571, 11.924], [8.149, 7.698, 10.218]]}}, "structure_relaxed_by_dft": {"cubic_cell_side_angstrom": 12.196, "positions_angstrom": {"N": [[2.354, 11.802, 8.411], [8.398, 3.141, 8.126], [8.927, 1.723, 10.51], [2.411, 6.942, 4.957], [7.437, 0.852, 8.093], [6.637, 10.392, 8.513], [4.809, 0.14, 9.575], [3.918, 9.64, 9.033], [10.317, 1.169, 8.137], [7.219, 2.079, 5.691]], "Si": [[8.499, 8.688, 2.242], [1.281, 3.575, 0.715], [5.416, 4.124, 4.594], [11.164, 8.149, 8.893], [11.245, 11.488, 10.785], [9.684, 9.475, 0.22], [6.943, 5.098, 1.414], [9.726, 7.497, 7.111], [5.587, 6.944, 1.613], [2.253, 10.187, 8.959], [7.705, 10.852, 2.867], [2.609, 6.673, 3.231], [4.818, 0.037, 6.224], [6.08, 1.475, 0.643], [10.826, 2.371, 2.157], [6.438, 7.747, 11.752], [0.855, 8.86, 7.584], [2.795, 11.816, 0.003], [4.99, 5.365, 6.481], [2.191, 6.978, 8.182], [11.653, 7.264, 4.132], [8.845, 4.569, 8.999], [5.259, 10.632, 9.578], [7.024, 2.409, 7.371], [0.278, 3.833, 2.834], [2.72, 5.809, 6.252], [4.18, 10.284, 1.145], [5.092, 3.605, 7.983], [11.487, 4.013, 6.626], [5.388, 11.049, 2.946], [1.001, 5.859, 9.83], [6.847, 11.63, 7.288], [3.786, 0.552, 8.22], [1.166, 12.045, 3.942], [2.12, 3.292, 4.073], [8.004, 10.774, 11.499], [4.792, 6.618, 10.562], [11.966, 0.251, 2.074], [11.946, 3.024, 10.327], [5.107, 1.133, 2.799], [2.768, 2.734, 8.017], [3.543, 6.443, 0.307], [9.782, 9.496, 5.758], [7.399, 4.022, 3.411], [2.666, 8.8, 2.131], [3.849, 3.09, 11.14], [10.369, 9.042, 3.563], [1.143, 6.625, 12.169], [1.205, 10.48, 11.102], [8.062, 11.004, 5.351], [3.756, 4.648, 3.136], [10.803, 5.925, 0.533], [5.631, 1.866, 4.954], [2.786, 1.32, 3.128], [0.332, 6.069, 2.306], [6.857, 7.585, 3.608], [1.207, 0.77, 7.88], [10.416, 5.891, 5.545], [4.23, 7.933, 8.725], [5.456, 4.407, 10.128], [2.209, 9.98, 4.128], [8.078, 9.878, 9.394], [1.62, 3.778, 6.246], [10.323, 10.331, 8.956], [8.821, 3.406, 11.094], [8.748, 2.164, 3.088], [7.889, 6.57, 8.245], [5.831, 9.982, 11.735], [8.809, 1.578, 8.81], [11.318, 10.185, 1.711], [10.362, 7.636, 11.082], [8.892, 6.355, 1.773], [4.398, 10.321, 4.947], [10.809, 3.61, 0.11], [4.469, 0.827, 11.158], [6.207, 8.88, 5.418], [10.555, 1.792, 6.494], [1.629, 1.275, 1.092], [3.491, 4.211, 0.915], [11.632, 1.012, 9.291], [0.097, 0.333, 5.913], [8.564, 5.881, 4.058], [8.11, 0.59, 1.49], [11.255, 4.745, 8.864], [9.315, 0.458, 11.659], [1.93, 3.696, 10.022], [8.683, 1.212, 5.193], [11.425, 10.628, 6.923], [0.86, 8.924, 0.638], [1.239, 8.228, 5.291], [5.93, 7.359, 7.189], [6.714, 3.58, 11.935], [8.185, 7.688, 10.226]]}}, "run_times": ["melt and quenches on learned NEPs in LAMMPS, and an anneal on PET-MAD-S 1.6, 6 runs (97 to 104 atoms): 3,754 to 4,125 s each on 4 vCPUs (AMD EPYC).", "r²SCAN+rVV10 relaxation in VASP, 6 runs (97 to 104 atoms): 510 to 1,634 s each on 16 vCPUs (AMD EPYC, Intel Xeon).", "r²SCAN response to a field in VASP, 2 runs (98 to 104 atoms): 2,443 to 2,657 s each on 16 vCPUs (AMD EPYC).", "r²SCAN+rVV10 force constants in VASP, 2 runs (98 to 104 atoms): 1,173 to 1,296 s each on 16 vCPUs (AMD EPYC).", "r²SCAN+rVV10 elastic constants in VASP, 6 runs (97 to 104 atoms): 806 to 2,035 s each on 16 vCPUs (AMD EPYC, Intel Xeon).", "HSE06 levels in VASP, 4 runs (98 to 104 atoms): 137 to 183 s each on 16 vCPUs (AMD EPYC, Intel Xeon).", "r²SCAN optical spectrum in VASP, 4 runs (98 to 104 atoms): 435 to 630 s each on 16 vCPUs (Intel Xeon).", "r²SCAN response to a field in VASP, with no result, 2 runs: 95 to 131 s each on 16 vCPUs (AMD EPYC)."]}